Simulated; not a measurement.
{"formula": "Sr2Rh4SnGe3", "space_group": "P-4m2", "property": "band gap", "method": {"name": "HSE06, without phonons or spin–orbit coupling", "program": "dft", "known_error": "In our tests HSE06 closed several narrow gaps, of up to 0.3 eV, and an optical one of 0.75 eV. A zero can also be false where the real crystal has a lower symmetry."}, "values": {"band_gap_eV": 0.0, "band_gap_with_spin_orbit_eV": null}, "structure": {"cell": {"a": 4.326, "c": 10.412}, "sites": [["Sr", "2g", 0, 0.5, 0.2437], ["Rh", "1a", 0, 0, 0], ["Rh", "1b", 0.5, 0.5, 0], ["Rh", "2g", 0, 0.5, 0.6389], ["Sn", "1c", 0.5, 0.5, 0.5], ["Ge", "1d", 0, 0, 0.5], ["Ge", "2g", 0, 0.5, 0.8805]], "relaxed_in": "r²SCAN", "starting_structure": "a calculated one from the Alexandria database"}, "ground_state": {"method": "r²SCAN", "program": "dft", "energy_above_hull_meV_per_atom": 76, "band_gap_eV": 0.0, "band_gap_with_spin_orbit_eV": 0.0, "magnetic_order": "none"}, "notes_on_the_results": {"notes": ["HSE06 with spin–orbit coupling wasn't run, since so plain a metal would have no gap with it either."]}, "run_times": {"this_property": ["HSE06 single point with band energies (10 atoms, 147 k-points, bands at 9 k-points): 2.2 min on 16 vCPUs (Intel Xeon)."]}}